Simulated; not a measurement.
{"formula": "Mn2NbV3O12", "space_group": "P1", "property": "altermagnetism and spin splitting", "method": {"name": "r²SCAN+U (U = 1.7 eV on Mn and 1 eV on V)", "program": "dft", "known_error": "Its classing of a given order agreed with a second analysis for all 137 antiferromagnets in our tests, so it is as sure as the calculated order and structure."}, "notes": ["These values belong to the calculated collinear order, which may well not be the real one, and another order would have others.", "The remaining notes are on the crystal's structure and ground state.", "In our tests on oxides of divalent Mn or Ni, the gap in r²SCAN with a U was mostly too narrow, by up to 1.8 eV.", "r²SCAN+U can choose the wrong magnetic order, or give one to a crystal that really has none."], "caution": "The crystal's structure or ground state is in some doubt; see the notes after the results.", "structure": {"cell": {"a": 5.062, "b": 6.753, "c": 7.149, "alpha": 89.98, "beta": 110.82, "gamma": 111.92}, "sites": [["Mn", "1a", 0, 0, 0], ["Mn", "1a", 0.478, 0.9922, 0.494], ["Nb", "1a", 0.3577, 0.635, 0.0869], ["V", "1a", 0.1154, 0.3422, 0.4047], ["V", "1a", 0.6213, 0.3487, 0.8993], ["V", "1a", 0.8451, 0.6408, 0.5909], ["O", "1a", -0.0044, 0.5501, 0.8338], ["O", "1a", 0.1145, 0.1073, 0.3291], ["O", "1a", 0.1399, 0.7048, 0.5139], ["O", "1a", 0.3275, 0.2916, 0.9815], ["O", "1a", 0.3639, 0.8916, 0.1728], ["O", "1a", 0.4509, 0.4243, 0.65], ["O", "1a", 0.5106, 0.5519, 0.3519], ["O", "1a", 0.6108, 0.1113, 0.8222], ["O", "1a", 0.679, 0.7061, 0.0052], ["O", "1a", 0.821, 0.2776, 0.48], ["O", "1a", 0.8487, 0.8762, 0.6673], ["O", "1a", 0.9578, 0.4183, 0.1484]], "relaxed_in": "r²SCAN+U (U = 1.7 eV on Mn and 1 eV on V)", "starting_structure": "a calculated one from the Open Quantum Materials Database"}, "values": {"is_altermagnet": false, "largest_spin_moment_within_a_sphere_μB": 4.13}, "ground_state": {"method": "r²SCAN+U", "program": "dft", "energy_above_hull_meV_per_atom": 18, "magnetic_order": "antiferromagnetic", "kind_of_order_is_decided_in_this_method": false}, "notes_on_the_results": {"notes": ["In the calculated order, spins are parallel out to 5.10 Å, and opposed in all of the Mn1–Mn2 pairs at 6.71 Å and in all of the Mn1–Mn1 pairs at 6.76 Å. An element's sites are numbered as they come in the structure. The real crystal's pattern can be another.", "It isn't an altermagnet, since a translation takes one spin's atoms to the other's, which makes the two spins' bands the same at every k-point. None of the orders that were searched is one.", "The remaining notes are on the crystal's structure and ground state.", "The magnetic order is undecided, since the lowest states are too close to rank with confidence.", "The gap depends on the order: in r²SCAN+U and on the same k-points, another state, with a net moment of 10.0 μB per formula unit, has a gap that is 0.27 eV narrower."]}}